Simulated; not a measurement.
{"formula": "Na3MnIn3O8", "space_group": "R-3m", "property": "effective masses", "method": {"name": "r²SCAN+U without spin–orbit coupling or phonons, as the bare bands' conductivity masses, averaged over each edge's carriers at 300 K", "program": "The DFT code and BoltzTraP2 26.3.1"}, "notes": ["A carrier's mass is the harmonic mean over directions.", "The distance to the next band is the least at one k-point, among the states within 0.1 eV of the edge.", "The masses are averaged over magnetic domains.", "Spin–orbit coupling on its heavy atoms can change the masses markedly.", "The moments are held in their order, which a real crystal may have lost at 300 K. Another order, even of nearly the same energy, can halve or double a heavy mass.", "Values are capped at 50 mₑ. A heavier mass is only rough, and the interpolation's noise can make it far too light.", "These masses can depend strongly on the U, and with the same U two codes differed by a quarter in one of our tests. Real carriers in such a crystal may hop as small polarons, which are left out.", "The remaining notes are on the crystal's structure and ground state.", "In our tests on oxides, the gap in r²SCAN with a U missed measured ones by 0.5 eV on average, and was about as often too wide as too narrow.", "r²SCAN+U can choose the wrong magnetic order, or give one to a crystal that really has none."], "caution": "Some of these results are doubtful; see the notes after them.", "values": {"electron_mass_mₑ": 1.6, "electron_masses_by_direction_mₑ": {"in the ab plane": 1.4, "along c": 2.2}, "electron_density_of_states_mass_mₑ": 1.8, "effective_density_of_conduction_states_at_300_K_per_cm3": 6.1e+19, "distance_to_the_next_conduction_band_of_its_spin_eV": 0.27, "hole_mass_mₑ": 3.8, "hole_masses_by_direction_mₑ": {"in the ab plane": 2.6, "along c": "over 50"}, "hole_density_of_states_mass_mₑ": 8.1, "effective_density_of_valence_states_at_300_K_per_cm3": 5.8e+20, "distance_to_the_next_valence_band_of_its_spin_eV": 0.0}, "structure": {"cell": {"a": 6.327, "c": 16.351}, "sites": [["Na", "9d", 0.5, 0, 0.5], ["Mn", "3a", 0, 0, 0], ["In", "9e", 0.5, 0, 0], ["O", "6c", 0, 0, 0.2627], ["O", "18h", 0.149, 0.851, 0.0652]], "relaxed_in": "r²SCAN+U (U = 1.7 eV on Mn)", "starting_structure": "a calculated one from the Alexandria database"}, "ground_state": {"method": "r²SCAN+U", "program": "dft", "energy_above_hull_meV_per_atom": 20, "magnetic_order": "antiferromagnetic"}, "notes_on_the_results": {"notes": ["Holes: 2.60 mₑ in the ab plane and 85 along c, with a harmonic mean of 3.85. Their density-of-states mass, with all bands and valleys, is 8.10 mₑ. At the edge's own wavevector, the next band of its spin lies 0.04 eV lower. Among the states within 0.1 eV of the edge, that vertical distance falls to zero.", "The magnetic cell is twice as large as the crystal's primitive cell. That folds the bands, so the next band can be the same one, brought from another wavevector."], "on_the_method": {"known_error": "We have no test on magnets or on bands as narrow as its holes', whose masses depend strongly on the functional and the U, and whose real carriers often hop as small polarons."}}, "run_times": {"this_property": ["r²SCAN+U single point with band energies, 6 runs (30 atoms, 108 k-points, spin-polarised): from 55 s (bands at 292 k-points) to 3.0 min (bands at 320 k-points) on 16 vCPUs, summing to 9.5 min.", "BoltzTraP2, band interpolation and Boltzmann transport (30 atoms, 26 bands, 563 irreducible k-points): 7 s on 4 vCPUs (AMD EPYC).", "Together these used 2.5 vCPU-hours."]}}